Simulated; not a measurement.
{"formula": "C8H19N2O2PS2", "space_group": "P-1", "property": "orbital make-up of the electronic states", "method": {"name": "r²SCAN+rVV10, with Löwdin's projections of the states", "program": "our DFT code", "known_error": "In our tests on 61 crystals, our DFT code and VASP agreed within 0.05 eV on a centre and 1 point on a share nine times in ten, but another choice of orbitals often changes a share by 10 to 60% of itself, and typically moves a centre by 0.1 eV, or by 0.3 for an early metal's d and 0.7 for a metal's p."}, "notes": ["Our DFT code projects the states on free atoms' orbitals, made orthogonal by Löwdin's method, and our own script averages over energy, so counts and shares are approximate.", "A shell's centre is the mean energy of the middle 80% of its filled states, over all its element's atoms, and its marks are the means around their 10% and 90% points. Its count includes its share of the bonds, so a formally empty shell has one too.", "Energies are from the valence-band top, and states are counted down to −12 eV. A shell may have gaps between its marks, so its centre is a mean and needn't be a level. Weight in a distant band can pull a mark far out, and the centre too.", "The shares of the highest filled and the lowest empty state are means over any states that are degenerate with them. Those within 0.3 eV can differ, since a flatter band nearby can outweigh that state.", "The rest of the states lies in shells that aren't named, such as most elements' outer s, or in no orbital, as between the atoms.", "The remaining notes are on the crystal's structure and ground state.", "In a crystal of molecules, the gap in r²SCAN+rVV10 was typically 35 to 45% narrower than by G₀W₀ in our tests."], "caution": "Some of these results are doubtful; see the notes after them.", "structure": {"cell": {"a": 7.188, "b": 9.75, "c": 9.916, "alpha": 80.1, "beta": 77.78, "gamma": 70.95}, "sites": [["C", "2i", 0.0487, 0.4774, 0.1944], ["C", "2i", 0.142, -0.0031, 0.3304], ["C", "2i", 0.1363, 0.8469, 0.3158], ["C", "2i", 0.1539, 0.45, 0.7265], ["C", "2i", 0.2066, 0.5384, 0.5918], ["C", "2i", 0.3406, 0.7366, 0.2953], ["C", "2i", 0.3875, 0.6891, 0.9118], ["C", "2i", 0.3874, 0.8955, 0.7311], ["H", "2i", -0.0064, 0.0766, 0.3373], ["H", "2i", 0.0394, 0.8092, 0.405], ["H", "2i", 0.0514, 0.3715, 0.1703], ["H", "2i", 0.0816, 0.5425, 0.0964], ["H", "2i", 0.0874, 0.5681, 0.5299], ["H", "2i", 0.1646, 0.4579, 0.2571], ["H", "2i", 0.2011, -0.0082, 0.4247], ["H", "2i", 0.2263, 0.6384, 0.6137], ["H", "2i", 0.2403, 0.0339, 0.2425], ["H", "2i", 0.2687, 0.4244, 0.7916], ["H", "2i", 0.2532, 0.9136, 0.9317], ["H", "2i", 0.2993, 0.6769, 1.0142], ["H", "2i", 0.3317, 0.6286, 0.2874], ["H", "2i", 0.345, 0.4777, 0.5312], ["H", "2i", 0.3809, 0.0812, 0.599], ["H", "2i", 0.36, 0.6247, 0.8427], ["H", "2i", 0.414, 0.7293, 0.3832], ["H", "2i", 0.4306, 0.7721, 0.2007], ["H", "2i", 0.4538, 0.35, 0.0804], ["P", "2i", 0.1589, 0.17, 0.7961], ["O", "2i", 0.0509, 0.8552, 0.1899], ["O", "2i", 0.159, 0.3091, 0.688], ["N", "2i", 0.3217, 0.0439, 0.6971], ["N", "2i", 0.3274, 0.8425, 0.8602], ["S", "2i", 0.2187, 0.1658, 0.9771], ["S", "2i", 0.4631, 0.2128, 0.3894]], "relaxed_in": "r²SCAN+rVV10", "starting_structure": "a measured one from the Crystallography Open Database"}, "values": {"filled_shells": {"C 2p": {"electrons_per_atom": 2.9, "centre_eV": -4.96, "lower_mark_eV": -8.1, "upper_mark_eV": -2.8}, "H 1s": {"electrons_per_atom": 0.6, "centre_eV": -5.05, "lower_mark_eV": -9.2, "upper_mark_eV": -2.8}, "P 3p": {"electrons_per_atom": 1.4, "centre_eV": -6.48, "lower_mark_eV": -10.4, "upper_mark_eV": -1.7}, "O 2p": {"electrons_per_atom": 4.6, "centre_eV": -4.83, "lower_mark_eV": -9.4, "upper_mark_eV": -2.1}, "N 2p": {"electrons_per_atom": 3.7, "centre_eV": -5.58, "lower_mark_eV": -9.5, "upper_mark_eV": -1.0}, "S 3p": {"electrons_per_atom": 4.5, "centre_eV": -1.24, "lower_mark_eV": -4.6, "upper_mark_eV": -0.1}}, "shares_within_0.3_eV_of_the_valence_band_top_percent": {"S 3p": 83, "N 2p": 10, "C 2p": 2, "H 1s": 1, "O 2p": 1, "the rest": 2}, "shares_within_0.3_eV_of_the_conduction_band_bottom_percent": {"C 2p": 44, "N 2p": 20, "S 3p": 16, "H 1s": 5, "P 3p": 4, "O 2p": 1, "the rest": 10}, "shares_of_the_highest_filled_state_percent": {"S 3p": 89, "N 2p": 5, "C 2p": 2, "H 1s": 1, "the rest": 2}, "shares_of_the_lowest_empty_state_percent": {"C 2p": 43, "N 2p": 20, "S 3p": 14, "H 1s": 6, "P 3p": 4, "O 2p": 1, "the rest": 12}}, "ground_state": {"method": "r²SCAN+rVV10", "program": "our DFT code", "energy_above_hull_meV_per_atom": 116, "magnetic_order": "none"}, "notes_on_the_results": {"notes": ["What a shell has below the lowest energy that is counted, as in the 2s bands of N, O and F, is left out, so its count can be short. That limit may run through a band here, so the marks and centres of P 3p may depend on it.", "The remaining notes are on the crystal's structure and ground state.", "Its volume ends 6% smaller than in the measured structure from which it began. The calculation leaves out thermal and zero-point expansion."]}, "run_times": {"this_property": ["Our DFT code, r²SCAN+rVV10 single point with density of states (68 atoms, 36 k-points, 324-point k-mesh for the density of states): 5.5 min on 16 vCPUs (Intel Xeon)."]}}